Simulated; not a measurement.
{"formula": "TmRh3B", "space_group": "Pm-3m", "property": "orbital make-up of the electronic states", "method": {"name": "r²SCAN, with Löwdin's projections of the states", "program": "our DFT code", "known_error": "In our tests on 61 crystals, our DFT code and VASP agreed within 0.05 eV on a centre and 1 point on a share nine times in ten, but another choice of orbitals often changes a share by 10 to 60% of itself, and typically moves a centre by 0.1 eV, or by 0.3 for an early metal's d and 0.7 for a metal's p."}, "notes": ["Our DFT code projects the states on free atoms' orbitals, made orthogonal by Löwdin's method, and our own script averages over energy, so counts and shares are approximate.", "A shell's centre is the mean energy of the middle 80% of its filled states, over all its element's atoms, and its marks are the means around their 10% and 90% points. Its count includes its share of the bonds, so a formally empty shell has one too.", "Energies are from the Fermi level, and states are counted down to −12 eV, or −17 for Tm 5d and B 2p. A shell may have gaps between its marks, so its centre is a mean and needn't be a level. Weight in a distant band can pull a mark far out, and the centre too.", "Densities of states are of both spins, and are converged to about 5%, except beside narrow peaks and in dips. Those at the Fermi level are averaged over about 0.1 eV, so beside a steep edge they take in its tail.", "The rest of the states lies in shells that aren't named, such as most elements' outer s, or in no orbital, as between the atoms. Most metals' empty p shells aren't projected on, so their neighbours' counts and shares take in part of that weight.", "The d shell of Tm is wide enough to take in part of the neighbours' states, so its weight in the filled states and at the Fermi level can be too high.", "The remaining notes are on the crystal's structure and ground state.", "Tm is calculated as trivalent, with its 4f electrons held in the core, so their moment and levels are left out. Its PAW file is pslibrary's, regenerated with an added f projector that was set by agreement with VASP."], "caution": "The crystal's structure or ground state is in some doubt; see the notes after the results.", "structure": {"cell": {"a": 4.145}, "sites": [["Tm", "1a", 0, 0, 0], ["Rh", "3c", 0, 0.5, 0.5], ["B", "1b", 0.5, 0.5, 0.5]], "relaxed_in": "r²SCAN", "starting_structure": "a measured one from the Crystallography Open Database"}, "values": {"filled_shells": {"Tm 5d": {"electrons_per_atom": 1.9, "centre_eV": -2.69, "lower_mark_eV": -5.0, "upper_mark_eV": -0.9}, "Rh 4d": {"electrons_per_atom": 8.3, "centre_eV": -2.63, "lower_mark_eV": -5.0, "upper_mark_eV": -0.9}, "B 2p": {"electrons_per_atom": 2.4, "centre_eV": -4.46, "lower_mark_eV": -6.2, "upper_mark_eV": -1.4}}, "states_at_the_fermi_level_per_eV_per_atom": 0.62, "mean_states_per_eV_per_atom_in_ranges_from_the_fermi_level": {"−1.5 to 0 eV": 0.97, "−0.3 to 0 eV": 0.59, "0 to 0.3 eV": 0.51, "0 to 1.5 eV": 0.17}, "shares_at_the_fermi_level_percent": {"Rh 4d": 94, "Tm 5d": 2, "B 2p": 1, "the rest": 3}, "states_at_the_fermi_level_per_eV_per_atom_of_its_element": {"Tm 5d": 0.053, "Rh 4d": 0.97, "B 2p": 0.02}}, "ground_state": {"method": "r²SCAN", "program": "our DFT code", "energy_above_hull_meV_per_atom": 0, "magnetic_order_without_4f_moments": "ferromagnetic", "kind_of_order_is_decided_in_this_method": false}, "notes_on_the_results": {"notes": ["Within 1.5 eV of the Fermi level the density of states, per eV and atom and averaged over about 0.1 eV, is highest (1.87) at −1.40 eV. Within 1.5 eV of the Fermi level it is lowest (0.027) at +0.65 eV.", "The remaining notes are on the crystal's structure and ground state.", "The magnetic order is undecided, since the lowest states are too close to rank with confidence. DFT often gives a metal weak moments, outside its 4f shells, that the real one lacks, so this one's may not be real."]}, "run_times": {"this_property": ["Our DFT code, r²SCAN single point with density of states, 3 runs (5 atoms, 16×16×16 k-mesh for the density of states, spin-polarised): from 34 s (9×9×9 k-mesh) to 53 s (13×13×13 k-mesh) on 4 vCPUs (AMD EPYC), summing to 2.1 min."]}}